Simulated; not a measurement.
{"material": "amorphous Si₅₄Al₃₃Ca₁₃ oxide", "nominal_atomic_percent": {"Al": 12.2, "Ca": 4.81, "O": 63.03, "Si": 19.96}, "how_its_cells_were_made": "The learned potential PET-MAD-S 1.6 cooled 6 melts of about 99 atoms (starting temperature 3800 to 4100 K) at 85 to 90 K/ps, with its pressure corrected to DFT's, to 45% of their starting temperature, and then to 300 K in a few ps. VASP, in r²SCAN+rVV10 without spin, then relaxed each glass's atoms and volume at 0 K. Springs kept the hot anions from pairing. So fast a quench leaves more disorder than a real glass has, and the composition may really crystallise or unmix.", "cell": "Number 2 of 6. One cell's values scatter about the glass's.", "atoms_in_the_cell": {"Al": 12, "Ca": 5, "O": 63, "Si": 20}, "structure": {"method": "A learned potential's quench, last relaxed in r²SCAN+rVV10 by our DFT code.", "cubic_cell_side_angstrom": 10.979, "positions_angstrom": {"Al": [[5.63, 3.06, 10.6], [2.62, 2.53, 10.22], [10.07, 4.21, 3.36], [6.78, 6.08, 9.28], [2.62, 2.2, 7.22], [1.73, 3.89, 1.6], [1.25, 7.41, 4.71], [10.32, 4.85, 0.33], [6.62, 9.02, 4.39], [4.35, 3.02, 2.94], [9.32, 8.42, 4.92], [1.29, 6.83, 9.86]], "Ca": [[4.07, 4.69, 8.43], [6.63, 5.82, 3.98], [4.86, 5.6, 0.88], [10.16, 1.71, 1.47], [10.33, 8.85, 0.09]], "O": [[4.67, 2.23, 4.41], [3.24, 0.9, 10.23], [5.58, 8.96, 1.08], [2.48, 3.3, 3.12], [5.76, 9.76, 5.64], [4.33, 2.81, 6.96], [7.42, 10.11, 3.27], [7.42, 5.52, 1.48], [0.08, 2.43, 3.47], [8.25, 8.15, 1.68], [2.05, 0.68, 7.86], [1.57, 9.03, 7.56], [9.27, 9.68, 6.09], [8.61, 3.36, 2.74], [6.02, 4.7, 10.01], [8.52, 6.18, 9.21], [5.03, 4.59, 2.8], [1.39, 6.71, 3.13], [5.77, 7.38, 9.98], [8.37, 5.4, 5.9], [7.59, 0.63, 8.17], [2.61, 6.79, 8.7], [4.03, 1.56, 1.96], [6.31, 10.02, 9.79], [7.86, 3.32, 7.51], [6.34, 5.63, 7.63], [2.34, 10.52, 1.28], [1.89, 2.5, 5.64], [4.94, 10.95, 7.79], [9.78, 6.48, 0.67], [10.59, 10.74, 8.06], [9.01, 3.7, 0.25], [2.23, 6.92, 6.08], [1.3, 2.69, 0.41], [6.17, 4.12, 5.6], [1.65, 9.06, 4.39], [4.12, 10.01, 3.02], [0.18, 5.31, 9.83], [4.07, 8.5, 7.23], [3.26, 10.62, 5.8], [6.56, 2.97, 1.08], [5.79, 1.72, 9.57], [9.17, 5.92, 3.21], [10.81, 7.61, 9.15], [9.37, 10.55, 1.32], [9.89, 9.07, 3.41], [10.43, 5.58, 7.42], [1.29, 10.1, 9.93], [2.48, 5.41, 1.07], [2.38, 3.23, 8.62], [3.58, 7.57, 1.83], [5.54, 7.88, 3.49], [3.95, 3.56, 10.81], [10.69, 4.56, 4.95], [10.51, 7.15, 5.36], [2.14, 0.68, 3.69], [3.77, 9.27, 10.26], [0.51, 0.11, 5.61], [7.73, 7.76, 4.83], [9.3, 1.37, 6.37], [0.09, 4.45, 1.87], [1.34, 7.59, 0.47], [6.62, 1.63, 6.0]], "Si": [[1.87, 10.49, 4.99], [7.24, 4.62, 6.76], [4.68, 8.63, 2.37], [5.39, 2.64, 5.74], [10.06, 6.2, 8.84], [5.37, 8.89, 10.45], [3.25, 0.27, 2.42], [1.17, 10.43, 8.31], [8.7, 9.6, 2.45], [7.84, 3.86, 1.4], [10.11, 10.94, 6.5], [2.1, 6.86, 1.73], [8.69, 6.6, 1.84], [1.55, 2.34, 4.12], [2.73, 10.46, 10.66], [2.62, 7.8, 7.37], [7.87, 1.73, 7.02], [6.12, 0.36, 8.85], [4.53, 9.95, 6.59], [10.0, 5.64, 5.87]]}}, "density": {"method": "The volume that VASP's r²SCAN+rVV10 gave after the learned potential's quench.", "known_error": "It was 4% from the measured density (root mean square) in 45 oxide glasses and dense films.", "g_per_cm3": 2.63}, "thermal_conductivity": {"method": "Calculated by the harmonic theory of Allen and Feldman, in r²SCAN+rVV10 without spin, by our plane-wave PAW DFT code. That relaxed the cell's atoms again at its volume, to 0.003 eV/Å, and found its force constants by perturbation theory, at 500 eV and Γ. They were interpolated to 4×4×4 wavevectors, with the long-ranged forces of the Born charges. A mode's diffusivity sums its couplings to the others by the heat flux, and we gave that sum's delta function a Gaussian's standard deviation of 1.5 meV, which is four spacings of the lower half of the modes. The modes have Bose–Einstein statistics, and the structure is frozen at every temperature. Anharmonicity, the long free paths of sound waves, any electrons' heat and a film's interfaces are left out.", "known_error": "It usually reads low, and it failed its check on films. For about 55 bulk oxide glasses at room temperature, it gave a median 0.8 of the measured value, and 0.65 to 1.1 for eight in ten. About a quarter of those were measured as diffusivities, which we multiplied by our own heat capacities. For 19 oxide and nitride films the median was 0.8 too, but that range was 0.5 to 1.6, and it predicted the changes between one laboratory's films no better than assuming none. In–Zn and In–Ga–Zn oxides read 0.45 to 0.75, and no oxide of Hf or Zr could be checked. Other temperatures are nearly unchecked, and the cold values can be much lower still, as Si₃N₄'s was at 100 K.", "at_300_k_w_per_m_k": 0.909, "along_x_y_and_z_at_300_k_w_per_m_k": [0.887, 0.896, 0.945], "by_temperature_w_per_m_k": {"100 K": 0.436, "150 K": 0.617, "200 K": 0.745, "250 K": 0.839, "300 K": 0.909, "400 K": 1.0, "500 K": 1.06, "600 K": 1.1}}, "dielectric_response": {"method": "Perturbation theory in r²SCAN+rVV10 by our DFT code, on a shifted 2×2×2 mesh, with the ions' part from the harmonic modes at Γ. One soft mode can dominate that part in a cell.", "known_error": "These weren't themselves checked against measurements. In 356 oxide cells both constants were a median 2% above those of a method in VASP, whose static constant erred by about 25% against measured oxides. That one was 1.6 to 1.8 times too high for five of nine films with much La or Zr, and only 0.4 to 0.6 of the four highest measured constants, those of Nb₂O₅, SrTa₂O₆, LaLuO₃ and a bismuth borate.", "electronic_dielectric_constant": 2.46, "static_dielectric_constant": 6.14, "mean_born_charges_e": {"Al": 2.65, "Ca": 2.34, "O": -1.69, "Si": 3.15}}, "run_times": ["r²SCAN+rVV10 relaxation, perturbation theory with a field and Allen–Feldman sums in our DFT code (100 atoms): 367 s on 16 vCPUs (AMD EPYC)."]}